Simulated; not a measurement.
{"formula": "MgCO3", "space_group": "P321", "property": "spin–orbit splittings at the band edges", "method": {"name": "r²SCAN with spin–orbit coupling", "program": "dft", "known_error": "In our tests on 11 semiconductors with no atom heavier than tellurium, r²SCAN's split-off energies were typically 5% under the measured ones (in Carrier and Wei, arXiv:cond-mat/0403409), while its gaps are usually too narrow, and its spin splittings have had only one test against measurement (Sakano et al., arXiv:1205.3005)."}, "notes": ["The bands, and so the gap, were made self-consistent with spin–orbit coupling, with no atom moved.", "Coordinates of k are in the reciprocal axes of the conventional cell.", "The remaining notes are on the crystal's structure and ground state.", "The gap in r²SCAN is typically 20 to 30% too narrow, by our tests."], "structure": {"cell": {"a": 4.62, "c": 7.644}, "sites": [["Mg", "1a", 0, 0, 0], ["Mg", "2d", "1/3", "2/3", 0.3366], ["C", "1b", 0, 0, 0.5], ["C", "2d", "1/3", "2/3", 0.8262], ["O", "3f", 0.7221, 0, 0.5], ["O", "6g", 0.0566, 0.3875, 0.8266]], "relaxed_in": "r²SCAN", "starting_structure": "a guess, made by putting other elements into another crystal's structure, and relaxing or resizing it with learned potentials"}, "values": {"r²SCAN_gap_without_the_coupling_eV": 5.65, "r²SCAN_gap_with_the_coupling_eV": 5.65, "valence_top_at": "near k = (0.33, 0.31, 0)", "conduction_bottom_at": "A", "valence_spin_splitting_meV": 1, "conduction_spin_splitting_meV": 0, "conduction_spin_splitting_coefficient_α_eV_Å": "under 0.05"}, "ground_state": {"method": "r²SCAN", "program": "dft", "energy_above_hull_meV_per_atom": 28, "magnetic_order": "none"}, "notes_on_the_results": {"notes": ["Without the coupling, the valence edge at K has three levels within 5.7 meV. With it, the second pair of levels there lies 4.0 meV lower than the first, and the third 5.6 meV lower. The closest fit to one threefold level has a split-off energy of 2.2 meV. That doesn't count as a value, since unrelated levels can fit so small an energy by chance.", "Without the coupling, the conduction edge isn't a threefold level that lies clear of the other bands, so it gets no split-off energy.", "Spins at the valence edge: the band's two branches lie within 1 meV of each other. The edge is a valley away from the k-points at which time reversal makes them meet, so it has no linear coefficient.", "Spins at the conduction edge: the band's two branches lie within 1 meV of each other. Near A they have no splitting that is linear in k, or one with a coefficient under 0.05 eV Å.", "The remaining notes are on the crystal's structure and ground state.", "The crystal lies 28 meV per atom above another structure of this formula, a measured one (COD 9000971) in space group R-3c."]}, "run_times": {"this_property": ["r²SCAN+SOC single point with band energies (15 atoms, 75 k-points, with a search for the band edges over many further k-points): 15 s on 16 vCPUs (AMD EPYC)."]}}